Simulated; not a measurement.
{"formula": "Sr3PaV2O9", "space_group": "P1", "property": "magnetic ordering temperature, exchange couplings and magnons", "method": {"name": "r²SCAN+U (U = 1 eV on V) fit to collinear orders' energies, with a classical Monte Carlo", "program": "The DFT code and UppASD 6.0.2", "known_error": "On oxides and fluorides with a U it was mostly too low, and came within a quarter of the measured ordering temperature for 7 of 9 in our first test but only 1 of 11 in a second, where it gave 0.1 to 2 times the measured one, and it was far too high for a ferromagnetic iodide."}, "notes": ["These values belong to the calculated collinear order, which may well not be the real one, and another order would have others.", "The couplings are from the energies of collinear orders, with the relaxed crystal held. 23 runs were made, in cells of up to 60 atoms. The k-meshes have 36 to 48 points.", "The model leaves out anisotropy, which can hold a collinear order against a small gain.", "The Curie–Weiss temperature is much rougher than an ordering temperature, and can have the wrong sign where couplings compete.", "A coupling's neighbours are the number of such pairs that an atom of its first site has, on average.", "With a U the couplings and magnons may still be too strong. Classical spins order too low, which can hide that in the temperature.", "An element's sites are numbered as they come in the structure.", "The values leave out spin–orbit coupling.", "The remaining notes are on the crystal's structure and ground state.", "Few compounds of Pa have been made, so a missing competing phase is likelier than usual.", "In our tests on oxides, the gap in r²SCAN with a U missed measured ones by 0.5 eV on average, and was about as often too wide as too narrow.", "r²SCAN+U can choose the wrong magnetic order, or give one to a crystal that really has none.", "With a U, an order of the d orbitals can distort a crystal far more than it really does."], "caution": "Some of these results are doubtful; see the notes after them.", "structure": {"cell": {"a": 5.641, "b": 7.089, "c": 9.883, "alpha": 89.13, "beta": 89.97, "gamma": 89.87}, "sites": [["Sr", "1a", 0, 0, 0], ["Sr", "1a", 0.0018, 0.6939, 0.6642], ["Sr", "1a", 0.4866, 0.6972, 0.1606], ["Sr", "1a", 0.4936, 0.9989, 0.5], ["Sr", "1a", 0.5037, 0.303, 0.8371], ["Sr", "1a", 0.9957, 0.3009, 0.3367], ["Pa", "1a", 0.498, 0.4981, 0.4995], ["Pa", "1a", 0.9957, 0.4993, 0.9997], ["V", "1a", 0.4977, 0.1507, 0.1677], ["V", "1a", 0.498, 0.8508, 0.8308], ["V", "1a", 0.9927, 0.8479, 0.3316], ["V", "1a", 0.9959, 0.1493, 0.6678], ["O", "1a", 0.0014, 0.3124, 0.8304], ["O", "1a", 0.007, 0.9962, 0.5013], ["O", "1a", 0.1944, 0.3483, 0.5772], ["O", "1a", 0.2151, 0.7055, 0.9006], ["O", "1a", 0.2188, 0.0165, 0.238], ["O", "1a", 0.2757, 0.7032, 0.3943], ["O", "1a", 0.2927, 0.0102, 0.7439], ["O", "1a", 0.2988, 0.3536, 0.0752], ["O", "1a", 0.4965, 0.3096, 0.3308], ["O", "1a", 0.5006, 0.6868, 0.6677], ["O", "1a", 0.5066, 0.9969, 0.0005], ["O", "1a", 0.6867, 0.6483, 0.9189], ["O", "1a", 0.7086, 0.2913, 0.6012], ["O", "1a", 0.7298, 0.9693, 0.2698], ["O", "1a", 0.7812, 0.2912, 0.1031], ["O", "1a", 0.7839, 0.9755, 0.7655], ["O", "1a", 0.8056, 0.6462, 0.4253], ["O", "1a", 0.9908, 0.6863, 0.1687]], "relaxed_in": "r²SCAN+U (U = 1 eV on V)", "starting_structure": "a calculated one from the Alexandria database"}, "values": {"curie_temperature_K": null, "mean_field_temperature_K": null, "curie_weiss_temperature_K": 123, "model_keeps_the_order": false, "magnon_bandwidth_meV": null, "mean_spins_with_what_they_induce_μB": {"V4": 2.0, "V1": 2.0, "V2": 1.0, "V3": 1.0}, "chief_couplings": [{"pair": "V1–V3", "distance_Å": 3.86, "neighbours": 1, "J_meV": 23.2}, {"pair": "V1–V3", "distance_Å": 3.91, "neighbours": 1, "J_meV": 22.6}, {"pair": "V4–V2", "distance_Å": 3.86, "neighbours": 1, "J_meV": 28.2}, {"pair": "V4–V2", "distance_Å": 3.86, "neighbours": 1, "J_meV": 17.2}, {"pair": "V4–V3", "distance_Å": 3.98, "neighbours": 1, "J_meV": 15.0}, {"pair": "V1–V2", "distance_Å": 3.98, "neighbours": 1, "J_meV": 16.6}, {"pair": "V4–V4", "distance_Å": 5.64, "neighbours": 2, "J_meV": -7.6}, {"pair": "V2–V3", "distance_Å": 5.67, "neighbours": 1, "J_meV": -8.5}, {"pair": "V4–V1", "distance_Å": 5.69, "neighbours": 1, "J_meV": -11.3}, {"pair": "V4–V1", "distance_Å": 5.69, "neighbours": 1, "J_meV": -5.7}, {"pair": "V4–V1", "distance_Å": 5.69, "neighbours": 1, "J_meV": 5.2}]}, "ground_state": {"method": "r²SCAN+U", "program": "dft", "energy_above_hull_meV_per_atom": 25, "magnetic_order": "ferromagnetic"}, "notes_on_the_results": {"notes": ["Some of its fitted couplings may be false, so none of these values can be relied on.", "They are fitted to E = −Σ J e·e over pairs of unit vectors, so a positive J favours parallel spins. There are 16 couplings, out to 5.9 Å, which take in those of longer bonds. Of the couplings, 5 are too small to tell from none, and taken as none. The fit has no separate term for 5 bonds within that reach, the shortest at 5.70 Å, so their couplings are either missing or taken in by others. The fit misses the energies by 1.4 meV per spin, where those energies span 63 meV per spin. With only 8 of the couplings it misses by 3.8, so the others may be standing in for something else, and the results are rough.", "All of one atom's couplings add up to: V4 +33.4, V1 +50.6, V2 +53.4, V3 +52.3 meV.", "Cooled in UppASD, the model ends in a spiral or canted state, 5.3 meV per spin below this order. That gain is 18.2% of the cooled state's energy. In that state the V4–V3 pairs at 3.98 Å that are parallel in this order have a mean cosine of −1.00, and the V4–V1 pairs at 5.69 Å that are parallel in this order have a mean cosine of −0.33.", "In a classical Monte Carlo (UppASD) the cooled state orders at 80 K, against 237 K in mean field. Since that state isn't the collinear order that was calculated, neither of its temperatures is given as a value. In one direction its order has next to no stiffness, since its layers or chains are hardly coupled or since couplings cancel, and a lone layer or chain of such spins never quite orders. So the Monte Carlo's figure is only an estimate: the temperature at which the order spreads across the finite sample that was simulated, or across one of its layers. Whether and where the real crystal orders would depend on its anisotropy and on quantum fluctuations, which are left out.", "The fit has strong couplings of opposite signs at about 5.7 Å. They may stand in for a longer bond that it lacks, in which case its ordering temperature and magnons may be far off.", "With the same couplings, quantum spins that all had one S would have mean-field and Curie–Weiss temperatures (S + 1)/S times as large as these classical ones. But the model's moments differ in size, and if the real spins do too, no such factor holds.", "The remaining notes are on the crystal's structure and ground state.", "The crystal's relaxation began in space group P-3m1 with 15 atoms in the primitive cell, and didn't keep that symmetry."]}, "run_times": {"this_property": ["r²SCAN+U single point, 23 runs (spin-polarised): from 42 s (30 atoms, 48 k-points) to 9.1 min (60 atoms, 36 k-points) on 16 vCPUs, summing to 71 min.", "UppASD, classical Heisenberg Monte Carlo temperature scan with the model's ground state (4 spins and 11 couplings per cell, supercells of some thousands of spins): 97 s on 16 vCPUs (AMD EPYC).", "Together these used 19 vCPU-hours."]}}